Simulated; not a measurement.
{"step": "a step that breaks As97–As100 and As103–H248 and forms As100–As103, O145–H248 and Al184–O214, which the search gave in place of As–H–As → As–As + H on a nearby anion, in a cell of charge +1", "site": "one of the stack's own As–As bonds", "place": "1.2 Å into the In₀.₅Ga₀.₅As from interface 1, the upper As-terminated (001) face of In₀.₅Ga₀.₅As under Al₂O₃", "stack": "Al₂O₃ on As-terminated In₀.₅Ga₀.₅As(001)", "model": "The clean cell has 247 atoms and is 11.8 × 11.7 Å in the plane. It repeats 20 Å of In₀.₅Ga₀.₅As and 12 Å of amorphous Al₂O₃, with no vacuum. The cell is a periodic stack of 20 Å of In₀.₅Ga₀.₅As(001), at its own r²SCAN lattice in the plane, and 12 Å of amorphous Al₂O₃, of about 3.2 g/cm³. The alloy is ordered, with In and Ga in alternate planes that are normal to the interface. The channel's two faces have 13 As–Al and 4 As–H bonds, and 4 As–As between their own atoms. The film has just enough oxygen to close every shell. The learned potentials NEP89 and PET-MAD melted the film and cooled it over about 110 ps, with restraints that kept the faces' chosen bonds, the layers and a small dipole, and kept it from crystallising. It was chosen from several such quenches for a clean gap and a weak field in the channel, in r²SCAN. r²SCAN made and undid 12 defects in it, to let it settle, and relaxed its atoms and its period. A real interface has many local structures, and this is only one model. Its faces' As was allowed to bond to the film's metal but not to O, which sets a large dipole. Seven As atoms there are threefold. In HSE06 the film's bands, and probably its defects' levels with them, lie 1.7 eV lower against the channel than on a cation-terminated (001) face, and the barrier for electrons is 1.1 eV in place of 2.8. Measured barriers are nearer the latter.", "method": "Plane-wave PAW DFT in our DFT code, with waves that fade out about a cutoff of 510 eV and end at 561, the one k-point (¼, ¼, ¼) and 0.01 eV of Gaussian smearing. A model of springs sketched routes for this step, with its possible partners and the sides from which they meet. PET-MAD and another learned potential followed those, and proposed 4 routes. The meta-GGA r²SCAN took a single point at each one's top, and relaxed the ends of each, with all atoms free in a fixed lattice. It ran a climbing-image nudged elastic band of five inner images on 2 of them, and the one with about the lowest top is given, with a preference for the named bonds and for low ends. The screened hybrid HSE06 then relaxed that route's ends and band again. The values in the double range-separated hybrid HISS are single points on HSE06's structures. A charge's periodic images are removed by this study's own solution of Komsa and Pasquarello's model for layered dielectrics. A band edge is the bulk's in the same functional, lined up by the potential in its layer. Every functional's start, top and end were solved with a search for lower electronic states. This is one step at one site of one model, and another mechanism can be lower. The energies have no vibrations, tunnelling or temperature.", "known_errors": "Against 10 measured activation energies of H₂'s reaction with dangling bonds and of the H's loss, with zero-point terms, HSE06 was 0.35 eV off on average (16% of their size). That missed our marks, but beat predicting no change between like cases. The others' mean misses were: HISS 0.36 eV (17%), r²SCAN 0.39 eV (18%). At the Si and Ge of a channel, its barriers counted from H₂ in the gas were on average 0.33 eV too low (21%), and its energies to free an H atom 0.48 eV too high (18%). Some of the measured barriers count from H₂ dissolved in the oxide, which could move that first error by 0.1 eV (6%) either way. Those are all in Si, SiGe, SiC or SiO₂, and no other material's, passivant's or step's energy was checked. In 162 cases drawn at random, a wider search from another seed found a top over 0.1 eV lower in r²SCAN for 11, by up to 1.05 eV (65% of its barrier). In 124 cases, VASP's r²SCAN barrier on the same structures differed by 0.01 eV on average (0.9%).", "notes": ["The path was begun for the named step, so a more direct one between these ends can be much lower.", "In HSE06 and r²SCAN the step between the relaxed ends differs from its name, as As97–As100 also breaks and As100–H248 is parted at both ends.", "In HSE06 and r²SCAN H248 starts on As103 alone, and not midway in a bond.", "In HSE06 the path passes a well of at least 0.83 eV, which may come from a detour of the band, and only one of its tops was climbed.", "In r²SCAN the path passes a well of at least 0.26 eV, so it is more than one step, and only one of its tops was climbed.", "In r²SCAN another route's end, with the products placed otherwise, lies 0.19 eV under this one's, so the barrier from there is that much higher."], "conventions": "The reaction energy is the end's less the start's. Each is this route's own local minimum, with the reactants or the products side by side, and their lowest form can lie well under it. Atoms keep their numbers in the clean stack, but for added ones and the site's own H, which follow those, and z runs across the layers. Each near atom is given in one periodic image, so a bond may cross the cell's edge. An IAO charge is an atom's charge in our DFT code's intrinsic atomic orbitals. This thin cell's gap is wider than the bulk's, so it can hold a carrier on atoms that it would leave in a thick layer.", "bonds_in_HSE06": {"broken": ["As97–As100", "As103–H248"], "formed": ["As100–As103", "O145–H248", "Al184–O214"]}, "barrier_eV": {"HSE06": 2.38, "HISS": 2.74, "r²SCAN": 2.33}, "reverse_barrier_eV": {"HSE06": 0.36, "HISS": 0.42, "r²SCAN": 0.25}, "reaction_energy_eV": {"HSE06": 2.02, "HISS": 2.32, "r²SCAN": 2.08}, "agreement_of_the_functionals": {"spread_of_the_barrier": "0.41 eV, or 17% of HSE06's barrier", "all_give_the_reaction_energy_one_sign": true}, "paths": {"HSE06": {"distance_along_it_angstrom": [0.0, 1.92, 2.85, 5.13, 7.39, 9.39, 10.06], "uncorrected_energy_eV": [0.0, 0.96, 0.81, 0.13, 0.98, 2.36, 2.0], "lengths_angstrom": {"As97–As100": [2.49, 2.58, 2.49, 2.49, 3.41, 3.59, 3.69], "As100–As103": [4.17, 3.14, 3.53, 4.05, 2.48, 2.56, 2.57], "As100–H248": [2.81, 4.16, 4.96, 2.95, 3.35, 2.54, 2.51], "As103–H248": [1.51, 1.54, 1.55, 1.5, 1.54, 1.77, 2.3], "O145–H248": [3.28, 3.53, 3.69, 3.46, 3.12, 1.28, 0.99], "Al184–O214": [2.63, 2.6, 2.61, 2.62, 2.39, 2.24, 2.19]}}, "r²SCAN": {"distance_along_it_angstrom": [0.0, 1.26, 2.37, 3.92, 4.79, 5.93, 6.62], "uncorrected_energy_eV": [0.0, 1.1, 0.84, 1.32, 1.49, 2.32, 2.06], "lengths_angstrom": {"As97–As100": [2.5, 2.58, 3.34, 3.45, 3.59, 3.59, 3.69], "As100–As103": [4.18, 3.35, 2.49, 2.52, 2.55, 2.58, 2.59], "As100–H248": [2.83, 3.32, 3.21, 3.46, 3.14, 2.56, 2.53], "As103–H248": [1.51, 1.5, 1.52, 1.56, 1.55, 1.79, 2.3], "O145–H248": [3.28, 3.56, 3.58, 2.68, 2.22, 1.27, 0.99], "Al184–O214": [2.62, 2.62, 2.51, 2.35, 2.27, 2.24, 2.2]}}}, "hydrogen's_vibrations_in_r²SCAN": {"moving_atoms_with_all_others_held": ["H248"], "harmonic_modes_per_cm": {"start": [572, 608, 2145], "top": ["931i", 840, 1180], "end": [723, 940, 3081]}, "zero_point_energy_to_add_eV": {"barrier": {"H": -0.081, "D": -0.057}, "reverse_barrier": {"H": -0.169, "D": -0.119}, "reaction_energy": {"H": 0.088, "D": 0.062}}}, "rates": {"about": "Estimates as (kT/h) exp(−barrier/kT), with any zero-point term above, and with no entropy or tunnelling. They are for atoms that already lie as at that end, so the supply of a reactant isn't in them. A barrier under 0.15 eV has none, nor has a path with no top between its ends, or an end that is held or that lies over a dip. The isotope ratio is from the harmonic partition functions of the modes above. An error of 0.1 eV is a factor of 18 at 125 °C, and of 6 at 400 °C.", "forward at 125 °C": {"log10_per_second": {"HSE06": -16.2, "HISS": -20.7, "r²SCAN": -15.5}, "spread_in_decades": 5.2, "rate_over_that_with_D_for_every_moving_H": 2.3}, "forward at 400 °C": {"log10_per_second": {"HSE06": -4.1, "HISS": -6.8, "r²SCAN": -3.7}, "spread_in_decades": 3.1, "rate_over_that_with_D_for_every_moving_H": 1.8}, "reverse at 125 °C": {"log10_per_second": {"HSE06": 10.5, "HISS": 9.7}, "spread_in_decades": 0.8, "rate_over_that_with_D_for_every_moving_H": 4.4}, "reverse at 400 °C": {"log10_per_second": {"HSE06": 11.7, "HISS": 11.3}, "spread_in_decades": 0.4, "rate_over_that_with_D_for_every_moving_H": 2.5}}, "electrons_in_HSE06": {"gap of In₀.₅Ga₀.₅As, eV": 0.52, "start": {"iao_charges": {"H248": 0.0, "As100": -0.14, "As103": -0.12, "O145": -0.89}}, "top": {"iao_charges": {"H248": 0.24, "As100": -0.14, "As103": -0.24, "O145": -0.81}}, "end": {"iao_charges": {"H248": 0.39, "As100": -0.17, "As103": -0.25, "O145": -0.74}}}, "ends_in_HSE06": {"start": [{"atom": "H248", "bonds_angstrom": {"As103": 1.513}}, {"atom": "As100", "bonds_angstrom": {"Ga92": 2.469, "As97": 2.486, "In93": 2.655}, "bond_angles_degrees": [97.0, 97.1, 99.1]}, {"atom": "As103", "bonds_angstrom": {"H248": 1.513, "Al171": 2.443, "Ga96": 2.531, "In95": 2.653}, "bond_angles_degrees": [97.6, 98.4, 102.7, 115.1, 116.2, 120.6]}, {"atom": "O145", "bonds_angstrom": {"Al225": 1.805, "Al171": 1.808, "Al117": 1.829}, "bond_angles_degrees": [95.2, 125.0, 134.7]}], "end": [{"atom": "H248", "bonds_angstrom": {"O145": 0.988}}, {"atom": "As100", "bonds_angstrom": {"As103": 2.567, "Ga92": 2.628, "In93": 2.65}, "bond_angles_degrees": [96.9, 97.3, 102.7]}, {"atom": "As103", "bonds_angstrom": {"Al171": 2.428, "As100": 2.567, "Ga96": 2.692, "In95": 2.693}, "bond_angles_degrees": [92.0, 107.6, 109.4, 109.7, 116.8, 118.1]}, {"atom": "O145", "bonds_angstrom": {"H248": 0.988, "Al225": 1.833, "Al171": 1.924, "Al117": 2.144}, "bond_angles_degrees": [91.1, 94.8, 96.9, 109.7, 124.2, 133.5]}]}, "near_atoms_in_HSE06_angstrom": {"start": {"H248": [-1.05, -0.37, -1.7], "O145": [0.0, 0.45, 1.3], "As103": [-0.07, -1.47, -1.34], "Al171": [0.01, -1.34, 1.1], "As100": [-3.25, 1.21, -0.96], "Al225": [1.45, 1.47, 1.66], "Al117": [-1.21, 1.67, 1.94], "O191": [1.86, -1.7, 1.59], "O151": [-1.47, -1.66, 2.25], "Ga96": [1.94, -0.54, -2.57], "O220": [0.28, 2.71, 2.2], "H106": [1.47, 2.84, -1.08], "O246": [-0.03, -3.29, 1.03], "O247": [2.72, 2.32, 0.91], "In93": [-1.36, 2.34, -2.44], "O243": [2.22, 0.67, 3.04], "O232": [-2.15, 0.84, 3.25], "O201": [-2.33, 2.89, 1.55], "As87": [0.44, 1.0, -3.86], "Al210": [2.93, -0.96, 2.86], "In95": [-1.42, -3.53, -2.32], "Ga92": [-4.27, -0.25, -2.67], "As84": [-2.95, -2.02, -3.83], "In79": [-1.21, -0.56, -5.25], "As97": [-4.9, 3.06, -1.1], "O214": [-4.14, 4.98, 1.63], "Al184": [-4.17, -5.92, 4.12]}, "top, those over 0.1 Å from the start": {"H248": [0.0, 0.0, 0.0], "O145": [0.04, 0.37, 1.23], "As103": [-0.38, -1.1, -1.34], "Al171": [-0.01, -1.5, 1.14], "As100": [-2.3, 0.54, -0.94], "Al117": [-1.4, 1.61, 1.7], "Ga96": [1.93, -0.34, -2.57], "O220": [0.13, 2.65, 2.04], "In93": [-1.28, 2.42, -2.48], "O232": [-2.17, 0.79, 3.15], "O201": [-2.5, 2.9, 1.52], "As87": [0.49, 1.11, -3.94], "Ga92": [-4.13, -0.3, -2.52], "As97": [-4.79, 3.12, -1.04], "O214": [-4.2, 5.03, 1.83], "Al184": [-4.22, -6.01, 3.96]}, "end, those over 0.1 Å from the start": {"H248": [0.05, 0.44, 0.16], "O145": [0.15, 0.37, 1.14], "As103": [-0.37, -1.25, -1.33], "Al171": [0.03, -1.55, 1.05], "As100": [-2.23, 0.47, -0.9], "Al117": [-1.49, 1.66, 1.66], "Ga96": [1.89, -0.41, -2.53], "O220": [0.09, 2.64, 1.99], "O246": [-0.03, -3.42, 1.0], "O232": [-2.15, 0.8, 3.12], "O201": [-2.58, 2.95, 1.54], "Ga92": [-4.15, -0.34, -2.5], "As97": [-4.8, 3.11, -1.03], "O214": [-4.21, 5.08, 1.85], "Al184": [-4.22, -5.99, 3.94]}}, "other_routes_in_r²SCAN": ["Its top lies 0.11 eV over the given one's, and in it As97–As100 also breaks and As100–H248 doesn't change as named."], "run_times": ["r²SCAN relaxation in our DFT code (247 atoms): 162 s on 16 vCPUs (AMD EPYC).", "r²SCAN single point with a search for lower states in our DFT code (247 atoms): 108 s on 32 vCPUs (AMD EPYC).", "sketches of the reaction's routes from a model of springs: 5 s on 2 vCPUs (AMD EPYC).", "searches for saddles and their ends with a learned potential, and not DFT (248 atoms): 29 s on one shared H100.", "r²SCAN single point in our DFT code, 4 runs (248 atoms): 75 to 130 s each on 16 vCPUs (AMD EPYC, Intel Xeon).", "r²SCAN relaxation of a reaction's end in our DFT code, 3 runs (248 atoms): 363 to 557 s each on 16 vCPUs (AMD EPYC 9755, Intel Xeon).", "r²SCAN relaxation of a reaction's end in our DFT code, 4 runs (248 atoms): 14 to 23 s each on one H100.", "search of the reaction's routes with the learned potential PET-MAD (248 atoms): 485 s on 16 vCPUs (AMD EPYC).", "r²SCAN elastic band in our DFT code, 2 runs (248 atoms): 54 to 84 s each on one H100.", "r²SCAN single point with a search for lower states in our DFT code, 3 runs (248 atoms): 14 to 19 s each on one H100.", "HSE06 relaxation in our DFT code (247 atoms): 280 s on 32 vCPUs (AMD EPYC).", "HSE06 single point with a search for lower states in our DFT code (247 atoms): 54 s on one H200.", "HSE06 relaxation of a reaction's end in our DFT code, 2 runs (248 atoms): 19 to 20 s each on one H100.", "HSE06 elastic band in our DFT code (248 atoms): 186 s on one H100.", "HSE06 single point with a search for lower states in our DFT code, 3 runs (248 atoms): 53 to 57 s each on one H100.", "HISS single point with a search for lower states in our DFT code, 3 runs (248 atoms): 68 to 85 s each on one H100.", "HISS single point with a search for lower states in our DFT code (247 atoms): 81 s on one H200.", "r²SCAN displacements of hydrogen in our DFT code, 3 runs (248 atoms): 254 to 369 s each on 16 vCPUs (AMD EPYC)."]}